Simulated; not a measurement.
{"formula": "SrLa2Pd4As4", "space_group": "Pmmm", "property": "relaxed structure and formation energy", "method": {"name": "r²SCAN", "program": "dft", "known_error": "On compounds other than oxides and halides in our tests, it missed measured formation enthalpies by 0.06 eV per atom and volumes by 1.6% on average. Its competing phases and elements may have used any of our builds. Put on one zero, their energies agreed within 0.13 meV per atom in nine of ten, but about one magnetic run in fifty ended in another state."}, "notes": ["A learned potential took the relaxation's first steps, and DFT finished it. No distortion of lower symmetry was looked for, except any that an order of spins or orbitals brings, so the crystal may be unstable against one.", "The hull is built from a list of measured and predicted phases of these elements, in the same method. Most of those were relaxed by a learned potential and then loosely by DFT, which in a few left the potential's cell as it was.", "In our tests the cohesive energies of 22 transition metals missed by 0.4 eV per atom on average, and a compound carries its elements' errors in proportion.", "The states at the Fermi level are averaged over about 0.1 eV.", "A label such as Pd1 counts that element's sites, in the structure's order.", "Our list of phases has no other structure of this formula, so none was compared."], "values": {"formation_energy_eV_per_atom": -1.13, "energy_above_hull_meV_per_atom": 18, "cohesive_energy_eV_per_atom": 4.54, "band_gap_eV": 0.0, "states_at_fermi_level_per_eV_per_atom": 0.25, "unenhanced_sommerfeld_coefficient_mJ_per_K2_per_mol_of_atoms": 0.59, "density_g_per_cm3": 7.74, "volume_Å3_per_atom": 21.28, "magnetic_order": "none", "dimensions_of_bonding": 3, "is_polar": false, "nearest_neighbours_Å": {"Pd–As": 2.46, "La–As": 3.22, "Sr–Pd": 3.24}, "neighbours": {"Sr": "4 Pd at 3.24 Å and 8 As at 3.29 Å", "La": "6 As (4 at 3.22 and 2 at 3.28 Å) and 8 Pd (4 at 3.31, 2 at 3.34 and 2 at 3.38 Å) [LaAs₆ trigonal prism]", "Pd1": "4 As at 2.58 Å, 4 Pd at 3.02 Å and 4 La at 3.38 Å", "Pd2": "4 As at 2.63 Å, 4 Pd at 3.02 Å and 4 La at 3.34 Å", "Pd3": "3 As at 2.46 Å, 2 Sr at 3.24 Å and 4 La at 3.31 Å [PdAs₃ trigonal plane]", "As1": "5 Pd (1 at 2.46, 2 at 2.58 and 2 at 2.63 Å) and 4 La at 3.22 Å", "As2": "2 Pd at 2.46 Å, 1 As at 2.60 Å, 2 La at 3.28 Å and 4 Sr at 3.29 Å"}, "lowest_mixture_of_other_formulas": [{"formula": "LaPdAs", "space_group": "P6_3/mmc", "share_of_atoms": 0.409, "formation_energy_eV_per_atom": -1.398, "structure_is_from": "the Materials Project"}, {"formula": "Sr2Pd3As3", "space_group": "Immm", "share_of_atoms": 0.364, "formation_energy_eV_per_atom": -0.951, "structure_is_by_analogy": true}, {"formula": "LaPd2As2", "space_group": "P4/nmm", "share_of_atoms": 0.227, "formation_energy_eV_per_atom": -1.013, "structure_is_by_analogy": true}], "energy_above_that_mixture_meV_per_atom": 18}, "structure": {"cell": {"a": 4.209, "b": 4.336, "c": 12.824}, "sites": [["Sr", "1a", 0, 0, 0], ["La", "2r", 0, 0.5, 0.2976], ["Pd", "1c", 0, 0, 0.5], ["Pd", "1h", 0.5, 0.5, 0.5], ["Pd", "2s", 0.5, 0, 0.1917], ["As", "2s", 0.5, 0, 0.3838], ["As", "2t", 0.5, 0.5, 0.1013]], "relaxed_in": "r²SCAN", "before_relaxation": {"source": "a calculated one, made by putting other elements into a structure from the Materials Project or the Crystallography Open Database and relaxing it with the learned potential PET-OMat", "space_group": "Pmmm", "cell": {"a": 4.224, "b": 4.351, "c": 12.985}, "sites": [["Sr", "1a", 0, 0, 0], ["La", "2r", 0, 0.5, 0.2973], ["Pd", "1c", 0, 0, 0.5], ["Pd", "1h", 0.5, 0.5, 0.5], ["Pd", "2s", 0.5, 0, 0.1945], ["As", "2s", 0.5, 0, 0.3848], ["As", "2t", 0.5, 0.5, 0.1026]]}}, "notes_on_the_results": {"notes": ["Through its 8 As, Sr shares faces with 4 Sr, edges with 4 Sr, 4 La and 4 Pd, and corners with 8 La and 8 Pd. Through its 6 As, La shares faces with 2 La, edges with 2 Sr, 2 La and 8 Pd, and corners with 4 Sr, 4 La (La–As–La 140°) and 8 Pd. Through their 4 As, Pd1 and Pd2 each share edges with 4 La and 6 Pd, and corners with 8 La and 4 Pd (Pd–As–Pd 125°). Through its 3 As, Pd3 shares edges with 2 Sr and 4 La, and corners with 4 Sr and 6 Pd (Pd–As–Pd 124 to 125°).", "The formation energy is relative to fcc Sr (ferromagnetic in r²SCAN, unlike the real metal; the moments lower that metal by about 8 meV per Sr atom), double hcp La, fcc Pd (ferromagnetic in r²SCAN, unlike the real metal; the moments lower that metal by about 10 meV per Pd atom) and black As (not its usual form).", "No lower state came from starting with parallel or opposed spins."]}, "run_times": {"relaxation_and_ground_state": ["The learned potential PET-MAD, first guess at the structure, which DFT may not use (11 atoms): 11 s on 4 vCPUs (AMD EPYC).", "r²SCAN single point, 8 runs (11 atoms): from 15 s (144 k-points, light settings) to 60 s (378 k-points) on 4 vCPUs, summing to 5.4 min.", "r²SCAN single point, 5 runs (22 atoms, 72 k-points, spin-polarised, light settings): 12 to 22 s each on 16 vCPUs (AMD EPYC), summing to 83 s.", "r²SCAN relaxation (11 atoms, 144 k-points, 5 steps): 13 s on 16 vCPUs (AMD EPYC).", "r²SCAN single point with band energies (11 atoms, 196 k-points, bands at 202 k-points): 14 s on 16 vCPUs (AMD EPYC).", "Together these used 52 vCPU-minutes."]}}